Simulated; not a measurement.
{"formula": "Cs3Pr2SmSe6", "space_group": "C2/m", "property": "refractive index and optical absorption", "method": {"name": "r²SCAN+rVV10 by independent particles, moved to HSE06's gap, without excitons, local fields, phonons or spin–orbit coupling", "program": "our DFT code", "known_error": "We have no test with 4f electrons held in the core, and in our tests on 54 other crystals with direct gaps over 1.2 eV, it missed the refractive index measured below the gap by 3% on average."}, "notes": ["The 4f electrons of Pr and Sm are held in the core, so every transition from or to them is missing, and the real crystal can absorb light below these onsets.", "The onsets share the error of HSE06's gap. In our tests on six semiconductors with 4f electrons in the core, HSE06's gap was narrower than the measured one, mostly an edge of absorption, by 0.35 eV on average and by up to 0.6.", "Coordinates of k are in the reciprocal axes of the conventional cell.", "The remaining notes are on the crystal's structure and ground state.", "Pr and Sm are calculated as trivalent, with their 4f electrons held in the core, so those moments and levels are left out. Their PAW files are pslibrary's, regenerated with an added f projector that was set by agreement with VASP.", "Sm's empty 4f level may really lie below the conduction band, and narrow the gap.", "The gap in r²SCAN+rVV10 is usually too narrow, unless a real 4f level lies inside it."], "values": {"refractive_index_at_long_wavelengths": 2.28, "electronic_permittivity": 5.22, "refractive_index_at_589_nm": 2.45, "refractive_index_at_589_nm_by_polarisation": {"perpendicular to the ab plane": 2.36, "along b": 2.49, "along a": 2.49}, "birefringence_at_long_wavelengths": 0.092, "birefringence_at_589_nm": 0.132, "abbe_number": 9.3, "onset_of_direct_absorption_at_1_per_μm_eV": 3.09, "onset_above_band_gap_eV": 0.52, "onset_of_direct_absorption_at_10_per_μm_eV": 3.22, "direct_absorption_at_589_nm_per_μm": 0, "efficiency_of_an_ideal_solar_cell_0.5_μm_thick_by_direct_absorption_percent": 2.9}, "structure": {"cell": {"a": 7.541, "b": 13.061, "c": 8.716, "beta": 106.76}, "sites": [["Cs", "2a", 0, 0, 0], ["Cs", "4g", 0, 0.3321, 0], ["Pr", "4h", 0, 0.1665, 0.5], ["Sm", "2d", 0, 0.5, 0.5], ["Se", "4i", 0.2363, 0, 0.6928], ["Se", "8j", 0.2282, 0.3359, 0.6923]], "relaxed_in": "r²SCAN+rVV10", "starting_structure": "a calculated one from the Alexandria database"}, "ground_state": {"method": "r²SCAN+rVV10", "program": "our DFT code", "energy_above_hull_meV_per_atom": 2, "magnetic_order_without_4f_moments": "none"}, "notes_on_the_results": {"notes": ["Every transition is moved up by 0.52 eV, which makes the least direct gap 2.94 eV, as in HSE06. The band gap in HSE06 is 2.57 eV, and without phonons nothing is absorbed between the two.", "The transition across r²SCAN+rVV10's least direct gap, at a point near k = (0.5, 0.39, −0.5), is forbidden or nearly so: its Kane energy 2|p|²/m is under 0.01 eV. The first transition at that point whose mean Kane energy is 1 eV or more lies 0.21 eV higher.", "The polarisations' onsets lie close together: their spread, from where one reaches 1 per μm to where all do, is 0.01 eV.", "Up to 10 eV, the mean ε₂, smoothed by 0.1 eV, has peaks of 7.0 at 3.9 eV and 9.5 at 6.8 eV.", "Sunlight (AM1.5G) offers 5.4 mA/cm² above the band gap of 2.57 eV, of which a film 500 nm thick on a mirror, with no reflection at its front, absorbs 1.4 by direct transitions. With only the radiative loss of a perfect absorber with that gap, a film's efficiency would be 2.9%. With so indirect a gap a real film also absorbs with a phonon's help, as silicon does, and could be far more efficient."]}, "run_times": {"this_property": ["Our DFT code, HSE06 single point with band energies (12 atoms, 3×3×3 k-mesh, bands at 7 k-points): 2.7 min on 16 vCPUs (AMD EPYC).", "Our DFT code, r²SCAN+rVV10 single point with independent-particle optics (12 atoms, 45 k-points, 164 bands, k·p interpolation between the k-points): 2.1 min on 4 vCPUs (Intel Xeon).", "Our DFT code, r²SCAN+rVV10 single point with independent-particle optics (12 atoms, 45 k-points, 1 k-point for the optics, 40 empty bands): 43 s on 4 vCPUs (Intel Xeon).", "Together these used 54 vCPU-minutes."]}}